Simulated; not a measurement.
{"formula": "K2AgAuS2", "space_group": "C2/m", "property": "effective masses", "method": {"name": "r²SCAN+rVV10 without spin–orbit coupling or phonons, as the bare bands' conductivity masses, averaged over each edge's carriers at 300 K", "program": "The DFT code and BoltzTraP2 26.3.1", "known_error": "In our tests against HSE06 with spin–orbit coupling, r²SCAN's mean masses were 8% off for the electrons of 12 semiconductors and 13% off for the holes of nine, which were mostly too light."}, "notes": ["A carrier's mass is the harmonic mean over directions.", "The distance to the next band is the least at one k-point, among the states within 0.1 eV of the edge.", "Spin–orbit coupling on its heavy atoms can change the masses markedly.", "Coordinates of k are in the reciprocal axes of the conventional cell.", "The remaining notes are on the crystal's structure and ground state.", "r²SCAN+rVV10 puts Cu's and Ag's filled d levels too high, so such a compound's gap is typically 0.6 to 1.1 eV too narrow, and can close."], "values": {"electron_mass_mₑ": 0.46, "electron_masses_by_direction_mₑ": {"at 9° from the normal to the ab plane": 0.33, "at 9° from a": 0.42, "along b": 0.98}, "electron_density_of_states_mass_mₑ": 0.76, "effective_density_of_conduction_states_at_300_K_per_cm3": 1.7e+19, "conduction_bottom_at": "near k = (0.12, 0, −0.03)", "distance_to_the_next_conduction_band_eV": 0.07, "hole_mass_mₑ": 1.2, "hole_masses_by_direction_mₑ": {"at 8° from the normal to the ab plane": 0.71, "along b": 1.4, "at 8° from a": 3.2}, "hole_density_of_states_mass_mₑ": 1.3, "effective_density_of_valence_states_at_300_K_per_cm3": 3.7e+19, "valence_top_at": "zone-boundary point k = (1, 0, 0)", "distance_to_the_next_valence_band_eV": 0.21}, "structure": {"cell": {"a": 7.999, "b": 6.268, "c": 6.177, "beta": 91.76}, "sites": [["K", "4i", 0.3701, 0, 0.2583], ["Ag", "2a", 0, 0, 0], ["Au", "2c", 0, 0, 0.5], ["S", "4i", 0.2216, 0, 0.7529]], "relaxed_in": "r²SCAN+rVV10", "starting_structure": "a calculated one from the Open Quantum Materials Database"}, "ground_state": {"method": "r²SCAN+rVV10", "program": "dft", "energy_above_hull_meV_per_atom": 3, "magnetic_order": "none"}, "run_times": {"this_property": ["r²SCAN+rVV10 single point with band energies, 2 runs (6 atoms, 60 k-points): 6 s (bands at 1 k-point) and 10 s (bands at 114 k-points) on 4 vCPUs (AMD EPYC).", "r²SCAN+rVV10 single point with band energies, 4 runs (6 atoms, 60 k-points): from 4 s (bands at 287 k-points) to 8 s (bands at 320 k-points) on 16 vCPUs, summing to 22 s.", "BoltzTraP2, band interpolation and Boltzmann transport (6 atoms, 5 bands, 611 irreducible k-points): 7 s on 4 vCPUs (Intel Xeon).", "Together these used 7.4 vCPU-minutes."]}}